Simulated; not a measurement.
{"formula": "Rh2MnGe", "space_group": "Fm-3m", "property": "relaxed structure and ground state", "method": {"name": "r²SCANh", "program": "dft", "in_general": "The crystal is relaxed with density functional theory in a plane-wave PAW code, using r²SCANh, a hybrid of r²SCAN with a tenth of exact exchange, with spin. DFT starts from a learned potential's guess (PET-MAD or PET-OMat) where that lies near the starting structure, and from the starting structure too where the guess goes far. A few collinear magnetic orders are tried wherever a moment survives, and the relaxation keeps the starting symmetry unless such an order lowers it. All this is at 0 K, for perfectly ordered crystals, without zero-point energy, spin–orbit coupling, a Hubbard U or long-range dispersion forces. Here r²SCAN relaxes each crystal first and searches its magnetic orders. r²SCANh then relaxes it again on a coarser k-mesh, and its energy is corrected to the usual mesh by the change that r²SCAN shows between the two. That leaves an error of about 2 meV per atom in an insulator, and up to 20 in a metal. Where both functionals give a crystal no moments and a gap of over 0.15 eV, and r²SCAN shows that the coarser mesh displaces its structure, that is corrected in the same way.", "caveats": ["In a magnetic alloy or element, r²SCANh has several states of the d orbitals, and one of lower symmetry may lie below this one. In our tests in HSE06 one did in four of eight such metals, by 0.04 to 0.21 eV per atom. Opposed spins can themselves lower the symmetry and reach such a state, so the difference between the two orders may be off by as much."]}, "notes": ["In a magnetic alloy or element, r²SCANh has several states of the d orbitals, and one of lower symmetry may lie below this one. In our tests in HSE06 one did in four of eight such metals, by 0.04 to 0.21 eV per atom. Opposed spins can themselves lower the symmetry and reach such a state, so the difference between the two orders may be off by as much.", "r²SCANh began from r²SCAN's result, and ran on a coarser k-mesh. Its energy is corrected to the usual mesh by the change that r²SCAN shows between the two, which in a metal leaves it uncertain by 5 to 20 meV per atom."], "values": {"volume_Å3_per_atom": 13.69, "density_g_per_cm3": 10.11, "formation_energy_eV_per_atom": -0.709, "band_gap_eV": 0.0, "magnetic_order": "ferromagnetic", "net_spin_moment_μB_per_formula_unit": 5.06, "largest_atomic_spin_moment_μB": 4.02}, "structure": {"cell": {"a": 6.029}, "sites": [["Rh", "8c", 0.25, 0.25, 0.25], ["Mn", "4a", 0, 0, 0], ["Ge", "4b", 0.5, 0.5, 0.5]], "relaxed_in": "r²SCANh", "starting_structure": "a calculated one from the Materials Project", "before_relaxation": {"space_group": "Fm-3m", "cell": {"a": 6.041}, "sites": [["Rh", "8c", 0.25, 0.25, 0.25], ["Mn", "4a", 0, 0, 0], ["Ge", "4b", 0.5, 0.5, 0.5]]}}, "notes_on_the_results": {"notes": ["Relaxed Rh₂MnGe: space group Fm-3m, 4 atoms in the primitive cell, 13.69 Å³ per atom, 10.11 g/cm³", "Neighbours: Rh has 4 Ge at 2.61 Å, 4 Mn at 2.61 Å and 6 Rh at 3.01 Å. Mn has 8 Rh at 2.61 Å and 6 Ge at 3.01 Å. Ge has 8 Rh at 2.61 Å and 6 Mn at 3.01 Å.", "Formation energy: −0.709 eV per atom, from fcc Rh (space group Fm-3m), antiferromagnetic δ-Mn (space group Im-3m, not its usual form) and Ge (space group Fd-3m).", "Magnetism: ferromagnetic, with a net moment of 5.06 μB per formula unit (μ₀M = 1.076 T). The moments within atomic spheres, whose radii are about 0.4 of each atom's shortest bond and so grow with it, are Rh 0.53, Mn 4.02 μB. r²SCAN searched the magnetic orders from six collinear starts, and its best with opposed spins was then relaxed in r²SCANh too. In r²SCANh that lies 189 meV per Mn above parallel spins, give or take 80 on these k-meshes. In r²SCAN itself, the best order with opposed spins lies 150 meV per Mn above parallel spins.", "r²SCAN had relaxed the crystal to 13.75 Å³ per atom.", "Band gap (r²SCANh): none, so it is a metal."]}, "run_times": {"this_calculation": ["r²SCAN single point, 12 runs (spin-polarised): from 4 s (4 atoms, 6×6×6 k-mesh) to 28 s (8 atoms, 864 k-points) on 4 vCPUs, summing to 2.2 min.", "r²SCAN relaxation (4 atoms, 9×9×9 k-mesh, spin-polarised, 4 steps): 5 s on 4 vCPUs (AMD EPYC).", "r²SCAN relaxation, 4 runs (spin-polarised): from 6 s (4 atoms, 16×16×16 k-mesh, 5 steps) to 18 s (8 atoms, 384 k-points, 5 steps) on 16 vCPUs, summing to 45 s.", "r²SCAN single point (4 atoms, 8×8×8 k-mesh, spin-polarised, light settings): 4 s on 4 vCPUs (AMD EPYC).", "r²SCANh single point, 4 runs (spin-polarised): from 65 s (4 atoms, 8×8×8 k-mesh) to 3.5 min (8 atoms, 256 k-points) on 16 vCPUs (AMD EPYC), summing to 8.4 min.", "r²SCANh relaxation, 2 runs (spin-polarised, 4 steps): 6.6 min (4 atoms, 8×8×8 k-mesh) and 6.7 min (8 atoms, 256 k-points) on 16 vCPUs.", "Together these used 6.2 vCPU-hours."]}}